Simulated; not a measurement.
{"formula": "Ti3MoRh", "space_group": "Cmcm", "property": "plasma frequency and Fermi velocity", "method": {"name": "r²SCAN", "program": "The DFT code and BoltzTraP2 26.3.1", "known_error": "In our tests on 28 metals, its plasma frequencies missed the measured ones by 13% in the median and were mostly too high, most of all in the magnets Fe and FeSn, at 1.7 and 2.6 times the measured."}, "notes": ["BoltzTraP2 interpolated the bands from 320 irreducible k-points. The sums over the Fermi surface are at 300 K, without spin–orbit coupling. The plasma frequency is Drude's, unscreened. All electrons are taken to have one mean free path λ, which isn't calculated. Correlations that make electrons heavier are left out.", "These are the figures of the magnetic order that is given, and can change much with that order."], "caution": "The crystal's structure or ground state is in some doubt; see the notes after the results.", "structure": {"cell": {"a": 4.429, "b": 15.791, "c": 4.432}, "sites": [["Ti", "4c", 0, 0.0573, 0.25], ["Ti", "4c", 0, 0.2495, 0.25], ["Ti", "4c", 0, 0.4404, 0.25], ["Mo", "4c", 0, 0.85, 0.25], ["Rh", "4c", 0, 0.6501, 0.25]], "relaxed_in": "r²SCAN", "starting_structure": "a calculated one from the Alexandria database"}, "values": {"plasma_frequency_eV": 2.94, "rms_fermi_velocity_1e5_m_per_s": 2.7, "resistivity_times_mean_free_path_1e-16_ohm_m2": 17.4, "lowest_plasma_frequency_eV": 2.26, "highest_plasma_frequency_eV": 3.24, "resistivity_times_mean_free_path_along_best_axis_1e-16_ohm_m2": 13.7, "resistivity_times_mean_free_path_along_worst_axis_1e-16_ohm_m2": 37.9}, "ground_state": {"method": "r²SCAN", "program": "dft", "energy_above_hull_meV_per_atom": 6, "magnetic_order": "antiferromagnetic", "kind_of_order_is_decided_in_this_method": false}, "notes_on_the_results": {"notes": ["The plasma frequency is 3.24 eV along a, 3.21 along c and 2.26 along b, with a root mean square of 2.94. On their own k-mesh, these sums have 0.71 states per eV and atom at the Fermi level.", "The resistivity times λ is 13.7 × 10⁻¹⁶ Ω m² along c, 13.8 along a and 37.9 along b, with a harmonic mean of 17.4.", "The remaining notes are on the crystal's structure and ground state.", "The magnetic order is undecided, since the lowest states are too close to rank with confidence. DFT often gives a metal weak moments that the real one lacks, so this one's may not be real."]}, "run_times": {"this_property": ["r²SCAN single point with band energies, 5 runs (20 atoms, 288 k-points, spin-polarised): from 61 s (bands at 66 k-points) to 2.1 min (bands at 320 k-points) on 16 vCPUs (AMD EPYC), summing to 8.3 min.", "BoltzTraP2, band interpolation and Boltzmann transport, 3 runs (20 atoms, 28 bands): from 4 s (132 irreducible k-points) to 7 s (320 irreducible k-points) on 4 vCPUs (AMD EPYC), summing to 16 s.", "Together these used 2.2 vCPU-hours."]}}